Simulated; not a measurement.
{"formula": "RbSrH2F", "space_group": "P4/mmm", "property": "electric field gradients and quadrupole couplings", "method": {"name": "r²SCAN", "program": "dft", "known_error": "In our tests on 74 crystals, 83 quadrupole couplings of various elements lay typically 10% from the measured ones, and within 25% four times in five, though small ones can be far off."}, "notes": ["The gradients are for atoms at rest. Vzz is the tensor's principal value of largest size. A coupling is the size of eQVzz/h, for the isotope's tabulated quadrupole moment Q (Stone, IAEA, INDC(NDS)-0833, 2021).", "Our tests had no ²H.", "The remaining notes are on the crystal's structure and ground state.", "The gap in r²SCAN is typically 20 to 30% too narrow, by our tests."], "structure": {"cell": {"a": 4.792, "c": 4.722}, "sites": [["Rb", "1a", 0, 0, 0], ["Sr", "1d", 0.5, 0.5, 0.5], ["H", "2e", 0, 0.5, 0.5], ["F", "1c", 0.5, 0.5, 0]], "relaxed_in": "r²SCAN", "starting_structure": "a calculated one from the Alexandria database"}, "values": {"sites": {"Rb": {"Vzz_1e21_V_per_m2": -0.58, "asymmetry": 0.0, "Vzz_axis": "along c", "isotope": "87Rb", "quadrupole_coupling_size_MHz": 1.87, "highest_NQR_line_MHz": 0.934}, "Sr": {"Vzz_1e21_V_per_m2": -3.67, "asymmetry": 0.0, "isotope": "87Sr", "quadrupole_coupling_size_MHz": 27.0, "highest_NQR_line_MHz": 4.51}, "H": {"Vzz_1e21_V_per_m2": 0.38, "asymmetry": 0.0, "isotope": "2H", "quadrupole_coupling_size_MHz": 0.026, "highest_NQR_line_MHz": 0.02}, "F": {"Vzz_1e21_V_per_m2": -1.29, "asymmetry": 0.0}}}, "ground_state": {"method": "r²SCAN", "program": "dft", "energy_above_hull_meV_per_atom": 70, "magnetic_order": "none"}, "run_times": {"this_property": ["r²SCAN single point with electric field gradients (5 atoms, 360 k-points): 7 s on 4 vCPUs (Intel Xeon)."]}}